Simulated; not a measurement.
{"layers_of": "Me-amd", "formula": "C4H9N2", "series": "Only the coverage changes.", "abbreviations": {"Me-amd": "N,N'-dimethylacetamidinate, C4H9N2"}, "face": "Ru(10-15)", "about": "Part of a network of reactions for the thermal atomic layer deposition of Ru on itself. The slab was cut from the crystal at rev-vdW-DF2's lattice (a = 2.711, c = 4.276 Å), and is 7.2 Å thick, with its lowest 50% of atoms held. It has narrow (0001) terraces, between steps of both close-packed sorts. In rev-vdW-DF2's tests of this slab with Cl, CO and an adatom, a finer k-mesh than the energies' moved an energy of adsorption by up to 0.01 eV (0.6%), a wider cell (where the site was the same) by 0.01 eV (0.6%), and more held layers by 0.13 eV (7.0%), where the percentages are of those energies' mean size.", "method": "Plane-wave PAW DFT in our DFT code. rev-vdW-DF2 made the structures and vibrations, from starts that learned potentials proposed, and r²SCAN+rVV10, optB88-vdW and RPBE are single points on those structures. optB88-vdW is close kin to rev-vdW-DF2, so their agreement shows little. RPBE has no dispersion, so it binds large fragments too weakly, to the slab and to each other. A star marks what is adsorbed. Energies are electronic, with no zero-point energy unless they say so. PET-MAD ran with D3 dispersion. The slab is Ru80, with its lowest 40 atoms held, in a cell of 1.35 nm² by 27.5 Å, with a dipole correction. Its k-mesh is 2×2 shifted for structures and 3×3 for energies, which are extrapolated from a Gaussian smearing of 0.2 eV. Each energy had a search for lower electronic states. rev-vdW-DF2's also tested for a magnet, and the other methods have spin only where it found one. Each layer is the lowest that was found with every copy whole and touching the slab, and with no atom of the slab over about 1.8 Å from its site. It has to repeat with the cell, so an order that doesn't fit is missed. Copies may not come within bonding distance, of about 1.25 single bonds, except by metal, Si or B atoms, or as bare P. Nothing here tests a layer against breaking up, or against a compound of the film. The cell holds only a few copies, and some counts can't pack evenly in it. So where the binding jumps, and by how much, depends on the cell as well as on the ligand. ", "known_errors": ["Against 9 binding energies of H, O and small molecules on Ru, Rh and Ir, derived from measurements, the mean absolute error was 0.33 eV (29% of the mean size) in rev-vdW-DF2, 0.49 (43%) in r²SCAN+rVV10, 0.33 (29%) in optB88-vdW and 0.29 (25%) in RPBE. In rev-vdW-DF2, all of them were too strong. RPBE's error is mostly that of NH₃ and two alkanes, which it binds too weakly or not at all. In rev-vdW-DF2, 7 differences between them of over 0.2 eV (0.61 on average) were 25% off, and 100% had the right sign. So rev-vdW-DF2 missed our pass mark (0.2 eV and 25%, with differences under 50% off and 85% right in sign). Trends between faces are barely tested. No measured case had a halogen, a precursor or a large ligand, or was on Mo or a compound.", "Against the 7 densest layers seen in vacuum on Ru and Rh, the mean absolute error was 0.10 of a layer (17% of the mean size) in rev-vdW-DF2, 0.14 (23%) in r²SCAN+rVV10, 0.10 (17%) in optB88-vdW and 0.08 (14%) in RPBE. Ours end where one more molecule binds by under 30 kT, partly at assumed temperatures, and Cl's and Br's were 56% and 31% too dense in rev-vdW-DF2, though slow sticking may limit the measured ones. Against 2 measured falls of binding with coverage on Ru, the mean absolute error was 0.18 eV (41% of the mean size) in rev-vdW-DF2, 0.15 (34%) in r²SCAN+rVV10, 0.18 (40%) in optB88-vdW and 0.07 (16%) in RPBE. So rev-vdW-DF2 met our pass mark (20% in the layers, and 0.2 eV and 50% in the falls). No measured case was of a large ligand, or on Mo or a compound.", "For 42 random fragments and faces, a search twice as long from another seed differed by 0.010 eV a copy on average over 216 counts (4% of their mean change with coverage), and 0.24 at worst, where no atom of the slab had moved by over 0.8 Å. Where one had, it was 0.037 eV a copy on average over 69 counts (11% of their mean change with coverage), and 0.23 at worst.", "In 54 random cases with no spin in the narrower cells, VASP's r²SCAN+rVV10 gave the changes in a copy's mean energy with coverage within 0.011 eV of this program's on average (2.4% of their mean size), and 0.05 eV at worst."], "search": "At each count the learned potential PET-MAD began 48 to 112 relaxations, of ordered and random arrangements and of changes to the lowest. Another learned potential also ranked the lowest, with short anneals. DFT relaxed up to 5 of each count, and a lower one may exist.", "reaction": "4 CH4(g) + 2 NH3(g) → Me-amd* + 6.5 H2(g)", "how_to_read": "A further copy's energy is the mean for those added since the row before. Structures have z from the clean slab's highest atom, and leave out H. Distances between copies leave out H.", "clean_face_in_rev-vdW-DF2": {"sides_Å": [[12.57, 0.0], [-1.17, 10.78]], "repeats_of_its_smallest_cell": 4, "work_function_eV": 4.87, "highest_atoms_Å": "Ru 11.09 9.38 -2.29; Ru 11.38 6.69 -2.30; Ru 11.67 3.99 -2.30; Ru 11.97 1.30 -2.30; Ru 3.05 8.51 -1.58; Ru 3.34 5.82 -1.58; Ru 3.63 3.12 -1.58; Ru 3.93 0.43 -1.58; Ru 9.04 7.80 -1.49; Ru 9.34 5.10 -1.49; Ru 9.63 2.41 -1.49; Ru 8.75 10.49 -1.49; Ru 0.99 6.92 -0.91; Ru 1.29 4.23 -0.91; Ru 1.58 1.53 -0.91; Ru 0.70 9.62 -0.91; Ru 6.67 8.90 -0.76; Ru 6.97 6.21 -0.76; Ru 7.26 3.52 -0.76; Ru 7.55 0.82 -0.76; Ru 11.30 8.04 -0.15; Ru 11.60 5.35 -0.15; Ru 11.89 2.65 -0.15; Ru 11.01 10.74 -0.15; Ru 4.74 7.33 0.00; Ru 5.03 4.64 0.00; Ru 5.32 1.94 0.00; Ru 4.44 10.03 0.00"}, "layers": [{"copies": 1, "per_nm²": 0.7, "each_further_copy_eV": {"rev-vdW-DF2": 1.92, "r²SCAN+rVV10": 2.23, "optB88-vdW": 1.81, "RPBE": 4.03, "range": "2.22 eV, 89% of their mean size (0.42 eV without RPBE)", "signs": "agree"}, "in_rev-vdW-DF2": {"copies_by_their_bonds": {"N to 1 Ru (×2)": 1}, "bonds_to_the_slab_Å": {"N–Ru": "2.02 to 2.03"}, "mean_bader_charge_e": -0.33, "work_function_eV": 4.03, "largest_move_of_a_slab_atom_Å": 0.06, "structure_Å": "C -2.31 6.27 2.36; N -1.79 5.07 1.71; C -2.10 3.87 2.23; C -3.07 3.78 3.38; N -1.56 2.76 1.71; C -1.85 1.48 2.35"}}, {"copies": 2, "per_nm²": 1.5, "each_further_copy_eV": {"rev-vdW-DF2": 2.34, "r²SCAN+rVV10": 2.72, "optB88-vdW": 2.17, "RPBE": 4.5, "range": "2.33 eV, 79% of their mean size (0.55 eV without RPBE)", "signs": "agree"}, "mean_of_all_copies_eV": {"rev-vdW-DF2": 2.13, "r²SCAN+rVV10": 2.48, "optB88-vdW": 1.99, "RPBE": 4.26}, "in_rev-vdW-DF2": {"copies_by_their_bonds": {"N to 1 Ru (×2)": 2}, "bonds_to_the_slab_Å": {"N–Ru": "2.03 to 2.04"}, "to_the_nearest_other_copy_Å": "4.48", "mean_bader_charge_e": -0.37, "work_function_eV": 3.51, "largest_move_of_a_slab_atom_Å": 0.08, "structure_Å": "C 3.43 6.14 2.51; N 3.74 7.41 1.86; C 3.11 8.51 2.31; C 1.98 8.39 3.30; N 3.47 9.73 1.85; C 2.86 10.90 2.49; C 10.05 6.85 2.31; N 10.37 8.14 1.69; C 9.78 9.24 2.18; C 8.71 9.12 3.23; N 10.12 10.44 1.69; C 9.54 11.63 2.31"}}, {"copies": 3, "per_nm²": 2.2, "each_further_copy_eV": {"rev-vdW-DF2": 2.68, "r²SCAN+rVV10": 3.07, "optB88-vdW": 2.56, "RPBE": 5.11, "range": "2.55 eV, 76% of their mean size (0.51 eV without RPBE)", "signs": "agree"}, "mean_of_all_copies_eV": {"rev-vdW-DF2": 2.31, "r²SCAN+rVV10": 2.67, "optB88-vdW": 2.18, "RPBE": 4.55}, "in_rev-vdW-DF2": {"copies_by_their_bonds": {"N to 1 Ru; N to 2 Ru": 2, "N to 1 Ru (×2)": 1}, "bonds_to_the_slab_Å": {"N–Ru": "2.06 to 2.15"}, "to_the_nearest_other_copy_Å": "3.35 to 3.36", "mean_bader_charge_e": -0.45, "work_function_eV": 2.76, "largest_move_of_a_slab_atom_Å": 0.1, "structure_Å": "C -0.78 7.04 2.69; N -1.09 8.26 1.94; C -1.04 9.43 2.59; C -0.64 9.46 4.05; N -1.33 10.57 1.94; C -1.31 11.82 2.69; C 4.33 0.50 2.48; N 5.52 0.60 1.62; C 6.78 0.59 2.20; C 6.92 0.30 3.67; N 7.82 0.83 1.43; C 9.14 0.90 2.03; C 3.76 5.86 2.48; N 4.94 5.99 1.61; C 6.17 6.26 2.20; C 6.21 6.56 3.68; N 7.24 6.25 1.44; C 8.56 6.43 2.02"}}, {"copies": 4, "per_nm²": 3.0, "each_further_copy_eV": {"rev-vdW-DF2": 2.67, "r²SCAN+rVV10": 3.19, "optB88-vdW": 2.31, "RPBE": 4.72, "range": "2.41 eV, 75% of their mean size (0.88 eV without RPBE)", "signs": "agree"}, "mean_of_all_copies_eV": {"rev-vdW-DF2": 2.4, "r²SCAN+rVV10": 2.8, "optB88-vdW": 2.22, "RPBE": 4.59}, "in_rev-vdW-DF2": {"copies_by_their_bonds": {"N to 1 Ru (×2)": 4}, "bonds_to_the_slab_Å": {"N–Ru": "2.06 to 2.07"}, "to_the_nearest_other_copy_Å": "3.27 to 3.36", "mean_bader_charge_e": -0.44, "work_function_eV": 2.77, "largest_move_of_a_slab_atom_Å": 0.12, "structure_Å": "C 5.61 10.71 2.86; N 4.81 9.77 2.08; C 4.25 8.72 2.68; C 3.94 8.74 4.16; N 3.93 7.64 1.95; C 2.96 6.69 2.50; C 13.09 -0.52 2.85; N 12.24 0.27 1.97; C 11.42 1.19 2.50; C 10.94 1.07 3.92; N 10.98 2.20 1.73; C 9.80 2.94 2.18; C 6.19 5.32 2.86; N 5.40 4.38 2.08; C 4.84 3.33 2.68; C 4.53 3.35 4.16; N 4.51 2.25 1.95; C 3.54 1.30 2.50; C 12.51 4.87 2.85; N 11.66 5.66 1.97; C 10.83 6.58 2.50; C 10.36 6.46 3.92; N 10.40 7.59 1.73; C 9.22 8.33 2.18"}}, {"copies": 5, "per_nm²": 3.7, "each_further_copy_eV": {"rev-vdW-DF2": 3.99, "r²SCAN+rVV10": 4.26, "optB88-vdW": 3.79, "RPBE": 7.94, "range": "4.15 eV, 83% of their mean size (0.47 eV without RPBE)", "signs": "agree"}, "mean_of_all_copies_eV": {"rev-vdW-DF2": 2.72, "r²SCAN+rVV10": 3.09, "optB88-vdW": 2.53, "RPBE": 5.26}, "in_rev-vdW-DF2": {"copies_by_their_bonds": {"N to 1 Ru (×2)": 5}, "bonds_to_the_slab_Å": {"N–Ru": "2.06 to 2.11"}, "to_the_nearest_other_copy_Å": "3.00 to 3.10", "mean_bader_charge_e": -0.46, "work_function_eV": 2.62, "largest_move_of_a_slab_atom_Å": 0.15, "structure_Å": "C 5.32 4.11 3.15; N 4.75 5.02 2.17; C 4.04 6.05 2.65; C 3.77 6.10 4.14; N 3.65 7.03 1.83; C 2.47 7.82 2.13; C 10.96 3.15 2.80; N 11.70 2.21 1.97; C 12.29 1.19 2.61; C 12.42 1.24 4.12; N 12.73 0.14 1.91; C 13.67 -0.77 2.55; C 8.11 4.72 1.93; N 7.84 3.43 1.30; C 8.08 2.28 1.94; C 7.98 2.19 3.46; N 8.21 1.14 1.24; C 8.90 0.00 1.81; C 3.07 2.13 2.19; N 4.32 1.46 1.88; C 4.80 0.49 2.67; C 4.49 0.43 4.15; N 5.61 -0.44 2.14; C 6.30 -1.34 3.07; C 9.61 8.06 2.48; N 10.78 7.45 1.85; C 11.57 6.60 2.54; C 11.67 6.70 4.05; N 12.26 5.69 1.85; C 13.43 5.03 2.40"}}, {"copies": 6, "per_nm²": 4.4, "each_further_copy_eV": {"rev-vdW-DF2": 6.27, "r²SCAN+rVV10": 6.33, "optB88-vdW": 6.33, "RPBE": 11.15, "range": "4.88 eV, 65% of their mean size (0.06 eV without RPBE)", "signs": "agree"}, "mean_of_all_copies_eV": {"rev-vdW-DF2": 3.31, "r²SCAN+rVV10": 3.63, "optB88-vdW": 3.16, "RPBE": 6.24}, "in_rev-vdW-DF2": {"copies_by_their_bonds": {"N to 1 Ru (×2)": 4, "N to 1 Ru; N to 2 Ru": 2}, "bonds_to_the_slab_Å": {"N–Ru": "2.05 to 2.32"}, "to_the_nearest_other_copy_Å": "2.81 to 2.86", "mean_bader_charge_e": -0.49, "work_function_eV": 2.3, "largest_move_of_a_slab_atom_Å": 0.18, "structure_Å": "C 2.40 5.01 1.81; N 1.37 4.13 1.34; C 0.64 3.47 2.25; C 1.04 3.52 3.72; N -0.45 2.80 1.87; C -1.28 2.07 2.81; C 1.44 8.53 1.69; N 0.44 7.56 1.28; C -0.06 6.77 2.28; C 0.38 6.97 3.72; N -0.91 5.82 1.95; C -1.71 5.22 3.01; C 8.19 2.63 1.61; N 7.18 1.62 1.32; C 6.73 0.87 2.37; C 7.22 1.16 3.77; N 5.85 -0.08 2.12; C 5.05 -0.55 3.23; C 8.05 9.94 1.77; N 6.99 9.04 1.40; C 6.31 8.42 2.36; C 6.77 8.51 3.81; N 5.21 7.72 2.05; C 4.42 7.12 3.11; C 5.29 3.84 3.03; N 5.88 4.66 1.99; C 6.97 5.39 2.28; C 7.50 5.39 3.71; N 7.57 6.08 1.32; C 8.78 6.81 1.55; C -0.42 -1.08 2.83; N 0.22 -0.23 1.85; C 1.31 0.46 2.22; C 1.71 0.39 3.69; N 1.98 1.17 1.32; C 3.21 1.80 1.71"}}, {"copies": 7, "per_nm²": 5.2, "each_further_copy_eV": {"rev-vdW-DF2": 9.43, "r²SCAN+rVV10": 9.94, "optB88-vdW": 9.36, "RPBE": 12.5, "range": "3.14 eV, 30% of their mean size (0.58 eV without RPBE)", "signs": "agree"}, "mean_of_all_copies_eV": {"rev-vdW-DF2": 4.19, "r²SCAN+rVV10": 4.53, "optB88-vdW": 4.05, "RPBE": 7.14}, "in_rev-vdW-DF2": {"copies_by_their_bonds": {"N to 1 Ru; N to 2 Ru": 4, "N to 1 Ru": 2, "H to 1 Ru; N to 1 Ru; N to 2 Ru": 1}, "bonds_to_the_slab_Å": {"H–Ru": "1.90", "N–Ru": "2.04 to 2.45"}, "to_the_nearest_other_copy_Å": "2.75 to 2.94", "mean_bader_charge_e": -0.48, "work_function_eV": 2.69, "largest_move_of_a_slab_atom_Å": 0.19, "structure_Å": "C 4.55 5.93 2.94; N 5.48 6.05 1.82; C 6.82 6.17 2.14; C 7.31 6.19 3.58; N 7.66 6.25 1.14; C 9.07 6.36 1.32; C 8.23 8.97 2.08; N 6.92 8.88 1.47; C 5.86 8.79 2.25; C 5.93 8.77 3.76; N 4.64 8.70 1.60; C 3.39 8.59 2.34; C 1.68 6.08 1.40; N 0.87 4.93 1.14; C 0.44 4.22 2.22; C 0.97 4.47 3.61; N -0.47 3.29 2.02; C -1.17 2.88 3.23; C -2.82 10.22 5.07; N -2.42 10.44 3.70; C -1.26 10.94 3.40; C -0.25 11.24 4.52; N -0.92 11.22 2.10; C 0.37 11.85 1.97; C -2.26 5.74 5.11; N -1.95 6.18 3.77; C -1.08 7.17 3.61; C -0.36 7.69 4.86; N -0.74 7.69 2.39; C 0.42 8.56 2.50; C 3.85 3.18 2.29; N 5.13 3.31 1.60; C 6.35 3.41 2.25; C 6.44 3.37 3.76; N 7.40 3.53 1.47; C 8.72 3.61 2.06; C 5.04 0.57 2.89; N 6.02 0.67 1.81; C 7.35 0.78 2.16; C 7.84 0.79 3.59; N 8.21 0.86 1.17; C 9.61 0.90 1.37"}}, {"copies": 8, "per_nm²": 5.9, "each_further_copy_eV": {"rev-vdW-DF2": 11.34, "r²SCAN+rVV10": 11.96, "optB88-vdW": 11.12, "RPBE": 14.02, "range": "2.90 eV, 24% of their mean size (0.84 eV without RPBE)", "signs": "agree"}, "mean_of_all_copies_eV": {"rev-vdW-DF2": 5.08, "r²SCAN+rVV10": 5.46, "optB88-vdW": 4.93, "RPBE": 8.0}, "in_rev-vdW-DF2": {"copies_by_their_bonds": {"C to 1 Ru; H to 1 Ru; N to 1 Ru": 2, "N to 1 Ru": 1, "H to 1 Ru (×2); N to 1 Ru (×2)": 1, "N to 1 Ru (×2)": 1, "H to 1 Ru; N to 1 Ru": 1, "C to 1 Ru; H to 1 Ru; N to 1 Ru (×2)": 1, "H to 1 Ru; N to 1 Ru (×2)": 1}, "bonds_to_the_slab_Å": {"C–Ru": "2.38 to 2.50", "H–Ru": "1.82 to 1.99", "N–Ru": "2.02 to 2.49"}, "to_the_nearest_other_copy_Å": "2.64 to 2.77", "mean_bader_charge_e": -0.41, "work_function_eV": 3.18, "largest_move_of_a_slab_atom_Å": 0.25, "structure_Å": "C 12.94 10.53 5.37; N 12.61 10.77 3.99; C 11.38 10.65 3.57; C 10.31 10.42 4.63; N 11.05 10.64 2.24; C 9.67 10.45 1.94; C 12.71 2.64 4.78; N 12.33 2.60 3.40; C 11.13 2.39 2.99; C 9.93 2.18 3.91; N 10.88 2.37 1.62; C 9.55 2.17 1.17; C 12.92 5.96 5.51; N 12.81 5.58 4.11; C 11.62 5.29 3.62; C 10.52 5.06 4.66; N 11.37 5.23 2.29; C 10.01 4.97 1.95; C 12.37 8.11 3.16; N 11.39 8.00 2.14; C 10.13 7.76 2.37; C 9.42 7.67 3.70; N 9.48 7.63 1.18; C 8.12 7.35 1.20; C 7.10 3.93 1.81; N 6.63 2.58 1.78; C 5.85 2.24 2.87; C 6.49 2.25 4.23; N 4.67 1.86 2.52; C 3.66 1.58 3.51; C 5.53 4.93 5.23; N 5.27 4.76 3.82; C 4.05 4.50 3.43; C 3.00 4.33 4.51; N 3.75 4.37 2.08; C 2.49 3.76 1.75; C 6.01 7.40 3.45; N 5.08 7.34 2.36; C 3.79 7.24 2.56; C 3.00 7.26 3.83; N 3.15 7.16 1.39; C 1.79 6.82 1.32; C 6.54 10.41 2.56; N 5.28 10.16 1.96; C 4.12 10.07 2.60; C 4.01 10.02 4.09; N 3.18 9.96 1.65; C 1.80 10.25 1.62"}}], "denser_layers": "The search stopped once further copies bound over 3.5 eV more weakly than a lone one on PET-MAD. Beyond 5 in the cell further copies bind over 3.5 eV more weakly than a lone one in rev-vdW-DF2, so those rows are forced packings. A real layer may saturate well before that.", "lower_structures": ["In rev-vdW-DF2, with 8 in the cell, a start in which a copy rose out of contact with the slab ended 4.24 eV a cell lower, so that layer is at best metastable."], "whether_the_methods_agree_on_further_copies": {"margin_eV": 0.05, "on_each_member's_sign": {"agree": 8, "disagree": 0}, "on_each_pair's_order": {"agree": 27, "disagree": 1}}, "run_times": ["a search for a fragment's layers with the learned potential PET-MAD (200 atoms): 8,332 s on 16 vCPUs (AMD EPYC).", "anneals by molecular dynamics, and relaxations with a learned potential, and not DFT, 8 runs (95 to 200 atoms): 105 to 149 s each on one shared H100.", "relaxations with a learned potential, and not DFT, 8 runs (95 to 200 atoms): 2 to 7 s each on one shared H100.", "rev-vdW-DF2 relaxation of a slab in our DFT code, 31 runs (80 to 200 atoms): 45 to 1,299 s each on 16 vCPUs (AMD EPYC).", "rev-vdW-DF2 single point on a slab in our DFT code, with a search for lower electronic states, 10 runs (80 to 200 atoms): 48 to 1,151 s each on 16 vCPUs (AMD EPYC).", "r²SCAN+rVV10 single point on a slab in our DFT code, with a search for lower electronic states, 9 runs (80 to 200 atoms): 332 to 477 s each on 16 vCPUs (AMD EPYC).", "optB88-vdW single point on a slab in our DFT code, with a search for lower electronic states, 9 runs (80 to 200 atoms): 48 to 162 s each on 16 vCPUs (AMD EPYC).", "RPBE single point on a slab in our DFT code, with a search for lower electronic states, 9 runs (80 to 200 atoms): 76 to 119 s each on 16 vCPUs (AMD EPYC)."]}